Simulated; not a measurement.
{"material": "amorphous Si₆₃Al₃₇ oxynitride with 30% N", "family": "silicate glasses and oxynitrides", "design": {"base": "Si", "second": "Al", "second_percent": 37, "third": null, "third_percent": 0, "fourth": null, "fourth_percent": 0, "nitrogen": 30}, "nominal_atomic_percent": {"Al": 14.35, "N": 18.36, "O": 42.85, "Si": 24.44}, "method": "One cell of this glass, which learned potentials quenched from the melt and DFT then relaxed. One cell's values scatter about the glass's. Springs kept the hot anions from pairing. So fast a quench leaves more disorder than a real glass has, and the composition may really crystallise or unmix. VASP then calculated the cells in r²SCAN+rVV10 at one k-point, without spin. A cell counts as relaxed if no force is over 0.15 eV/Å. A learned potential proposes how the ions follow a strain or a field, and directions in which it slides are pinned. That can leave one cell's modulus a fifth too high. The moduli are Voigt's averages, an upper bound. Neighbours are counted within 1.32 times the cation's usual distance to its three nearest anions, and their means are over the cations. The mean bond length averages each kind of bond's median. The formation energy is from the elements' crystals and molecules, whose runs had their own cutoff and k-meshes, with no correction. The electrons' responses are plain r²SCAN's. The spectrum is of independent electrons on a finer mesh, with the empty bands raised by HSE06's shift. Tauc's line is fitted where α is 30,000 to 200,000 per cm, and no gap is given where it ends well below the cells' lowest transitions. The index is at 633 nm, from ε∞ in a finite field, with that spectrum's dispersion.", "check_against_measurements": {"summary": "Against measurements on dense films and bulk glasses of oxides and oxynitrides, this method's mean error, and its root-mean-square error in a change, were: density 1% low and 5% (45 cases); Young's modulus 18% low and 21% (29 cases); index 1% high and 3% (34 cases); dielectric constant κ 3% low and 37% (76 cases); Tauc gap 13% low and 23% (31 cases, and 1 with no value). Over amorphous materials of all sorts, they were 1% high and 2% for 50 bond lengths, and 1% high and 13% for 53 coordination numbers. No formation energy or thermal conductivity was compared.", "properties": {"density": {"bar": "met", "least_change_taken_as_resolved": "12%"}, "Young's modulus": {"bar": "missed, with an error in a change of 21% (23% among films), against a bar of 11% and 64% for predicting no change", "least_change_taken_as_resolved": "26%"}, "refractive index": {"bar": "missed, with an error in a change of 4.1% among films, against a bar of 3.5% and 19% for predicting no change", "least_change_taken_as_resolved": "7%"}, "dielectric constant κ": {"bar": "missed, with an error in a change of 37% (45% among films), against a bar of 15% and 90% for predicting no change", "least_change_taken_as_resolved": "45%"}, "Tauc gap": {"bar": "missed, with an error in a change of 23%, against a bar of 9% and 39% for predicting no change", "least_change_taken_as_resolved": "26%"}, "mean bond length": {"bar": "missed, with an error in a change of 2.7% among films, against a bar of 2% and 22% for predicting no change", "least_change_taken_as_resolved": "4%"}, "mean coordination number": {"bar": "missed, with an error in a change of 13% (15% among films), against a bar of 10% and 69% for predicting no change", "least_change_taken_as_resolved": "17%"}}}, "atoms_in_the_cell": {"Al": 14, "N": 18, "O": 42, "Si": 24}, "density_g_per_cm3": 2.557, "youngs_modulus_gpa": 116.612, "mean_coordination": 4.026, "mean_bond_length_angstrom": 1.721, "formation_energy_ev_per_atom": -2.385, "static_dielectric_constant": 5.533, "refractive_index": 1.653, "tauc_gap_ev": 5.46, "bulk_modulus_gpa": 84.875, "shear_modulus_gpa": 45.873, "electronic_dielectric_constant": 2.684, "hse06_gap_between_levels_at_gamma_ev": 4.961, "failures": [], "structure_from_the_learned_potential": {"cubic_cell_side_angstrom": 10.887, "positions_angstrom": {"Al": [[10.376, 5.885, 0.088], [3.843, 8.003, 6.915], [9.404, 7.81, 8.38], [9.214, 7.764, 1.925], [7.954, 4.517, 8.893], [2.708, 10.879, 6.261], [0.3, 0.692, 5.802], [8.036, 4.88, 1.08], [2.646, 4.96, 10.472], [6.473, 2.664, 0.17], [4.764, 2.898, 8.828], [10.235, 0.082, 8.947], [7.236, 0.541, 4.928], [3.799, 4.179, 3.378]], "N": [[2.446, 5.578, 8.775], [5.209, 5.177, 3.888], [3.712, 7.245, 5.137], [3.744, 6.037, 0.585], [9.192, 7.751, 3.806], [1.996, 7.911, 7.509], [5.0, 1.653, 0.366], [7.812, 6.266, 8.178], [7.897, 8.604, 9.13], [3.092, 3.516, 1.86], [10.287, 1.326, 7.415], [3.85, 3.526, 7.363], [2.507, 5.628, 3.187], [7.59, 3.152, 1.376], [1.165, 9.997, 5.914], [5.099, 1.029, 8.597], [1.068, 5.015, 0.608], [1.083, 0.777, 9.272]], "O": [[8.192, 8.872, 0.998], [1.938, 7.797, 10.2], [2.099, 5.169, 6.058], [10.6, 9.319, 8.332], [8.288, 1.593, 5.778], [8.886, 4.881, 10.348], [6.396, 3.58, 9.508], [6.515, 5.697, 1.287], [3.544, 10.441, 10.242], [2.294, 1.388, 0.681], [10.651, 7.747, 0.78], [5.764, 3.022, 5.535], [0.79, 6.915, 4.659], [2.12, 8.027, 1.893], [1.83, 1.458, 6.677], [4.616, 7.347, 2.413], [5.87, 7.204, 10.228], [3.95, 9.85, 7.022], [10.288, 7.903, 6.534], [9.345, 2.209, 3.085], [1.114, 10.001, 0.436], [0.529, 3.772, 3.126], [6.319, 10.288, 10.545], [4.176, 1.086, 6.009], [7.636, 3.931, 3.911], [6.798, 1.432, 3.468], [7.914, 9.97, 4.333], [10.74, 6.717, 9.146], [3.501, 3.372, 10.119], [6.395, 10.712, 6.314], [6.352, 7.778, 4.105], [8.947, 10.839, 10.1], [1.17, 3.473, 8.06], [0.523, 1.281, 4.22], [10.252, 3.203, 5.48], [9.299, 5.81, 5.743], [8.631, 3.53, 7.667], [9.256, 6.003, 1.586], [6.704, 5.364, 5.979], [7.779, 7.861, 6.113], [5.36, 7.692, 7.776], [3.296, 3.11, 4.633]], "Si": [[5.018, 0.295, 10.173], [4.197, 2.772, 5.887], [9.251, 2.514, 6.61], [7.783, 2.584, 2.951], [6.627, 7.505, 8.785], [2.271, 6.27, 4.862], [10.608, 2.646, 3.965], [1.22, 8.417, 0.605], [1.589, 4.393, 2.092], [0.699, 8.857, 7.005], [7.905, 6.268, 6.472], [5.334, 6.528, 0.687], [10.123, 7.056, 5.05], [1.542, 6.981, 8.851], [3.103, 6.76, 1.973], [3.504, 2.441, 0.659], [2.039, 0.185, 10.535], [0.964, 1.883, 8.009], [5.029, 6.88, 4.026], [2.404, 4.456, 7.51], [6.362, 4.345, 4.787], [5.122, 0.193, 7.125], [7.872, 9.657, 10.484], [7.785, 8.425, 4.555]]}}, "structure_relaxed_by_dft": {"cubic_cell_side_angstrom": 10.866, "positions_angstrom": {"Al": [[10.352, 5.877, 0.086], [3.837, 7.979, 6.91], [9.394, 7.799, 8.366], [9.195, 7.744, 1.93], [7.936, 4.512, 8.884], [2.703, 10.854, 6.234], [0.304, 0.694, 5.783], [8.031, 4.859, 1.087], [2.638, 4.95, 10.452], [6.475, 2.64, 0.164], [4.753, 2.894, 8.816], [10.212, 0.088, 8.939], [7.219, 0.542, 4.915], [3.781, 4.174, 3.378]], "N": [[2.453, 5.572, 8.757], [5.201, 5.169, 3.863], [3.708, 7.239, 5.119], [3.737, 6.026, 0.577], [9.182, 7.736, 3.805], [1.994, 7.893, 7.486], [4.993, 1.647, 0.379], [7.792, 6.252, 8.172], [7.888, 8.593, 9.112], [3.079, 3.516, 1.859], [10.262, 1.323, 7.403], [3.842, 3.521, 7.351], [2.5, 5.624, 3.178], [7.619, 3.116, 1.354], [1.16, 9.975, 5.884], [5.089, 1.029, 8.586], [1.061, 5.006, 0.6], [1.08, 0.786, 9.255]], "O": [[8.171, 8.848, 1.007], [1.933, 7.789, 10.177], [2.085, 5.161, 6.044], [10.583, 9.311, 8.316], [8.252, 1.608, 5.766], [8.879, 4.87, 10.329], [6.382, 3.572, 9.49], [6.502, 5.655, 1.272], [3.526, 10.418, 10.228], [2.286, 1.386, 0.693], [10.625, 7.726, 0.779], [5.753, 3.016, 5.51], [0.787, 6.902, 4.653], [2.119, 8.021, 1.887], [1.829, 1.451, 6.665], [4.622, 7.334, 2.388], [5.866, 7.218, 10.233], [3.941, 9.825, 7.006], [10.264, 7.882, 6.53], [9.33, 2.17, 3.1], [1.09, 9.989, 0.433], [0.509, 3.788, 3.122], [6.301, 10.26, 10.527], [4.168, 1.083, 6.0], [7.632, 3.925, 3.887], [6.768, 1.429, 3.456], [7.907, 9.958, 4.317], [10.717, 6.706, 9.13], [3.49, 3.363, 10.104], [6.385, 10.682, 6.298], [6.351, 7.763, 4.076], [8.929, 10.83, 10.096], [1.152, 3.478, 8.029], [0.561, 1.287, 4.205], [10.243, 3.186, 5.474], [9.278, 5.79, 5.742], [8.613, 3.536, 7.651], [9.244, 5.986, 1.597], [6.684, 5.357, 5.958], [7.757, 7.849, 6.102], [5.347, 7.666, 7.773], [3.276, 3.102, 4.625]], "Si": [[5.002, 0.291, 10.162], [4.188, 2.769, 5.874], [9.231, 2.511, 6.602], [7.776, 2.565, 2.936], [6.619, 7.493, 8.782], [2.269, 6.267, 4.853], [10.599, 2.636, 3.955], [1.21, 8.407, 0.601], [1.576, 4.383, 2.081], [0.7, 8.844, 6.986], [7.884, 6.255, 6.471], [5.324, 6.519, 0.704], [10.1, 7.036, 5.048], [1.542, 6.969, 8.829], [3.095, 6.747, 1.962], [3.497, 2.435, 0.669], [2.022, 0.192, 10.518], [0.96, 1.885, 7.992], [5.026, 6.868, 4.014], [2.4, 4.453, 7.495], [6.354, 4.339, 4.762], [5.115, 0.186, 7.116], [7.858, 9.638, 10.471], [7.776, 8.413, 4.544]]}}, "run_times": ["melt and quench on the learned potential PET-MAD-S 1.6 (with VASP's single points, to correct its pressure), 6 runs (98 atoms): 5,170 to 7,918 s each on 4 vCPUs (AMD EPYC).", "r²SCAN+rVV10 relaxation in VASP, 6 runs (98 atoms): 201 to 307 s each on 16 vCPUs (AMD EPYC, Intel Xeon).", "r²SCAN response to a field in VASP, 4 runs (98 atoms): 493 to 1,416 s each on 16 vCPUs (AMD EPYC).", "r²SCAN+rVV10 force constants in VASP, 4 runs (98 atoms): 286 to 608 s each on 16 vCPUs (AMD EPYC, Intel Xeon).", "r²SCAN+rVV10 elastic constants in VASP, 6 runs (98 atoms): 432 to 780 s each on 16 vCPUs (AMD EPYC, Intel Xeon).", "HSE06 levels in VASP, 4 runs (98 atoms): 81 to 147 s each on 16 vCPUs (AMD EPYC, Intel Xeon).", "r²SCAN optical spectrum in VASP, 4 runs (98 atoms): 304 to 559 s each on 16 vCPUs (AMD EPYC, Intel Xeon)."]}